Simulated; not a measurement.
{"formula": "BaMgIn2Sn", "space_group": "Imm2", "property": "optical response and colour of a metal", "method": {"name": "r²SCAN", "program": "dft", "known_error": "In our tests on 21 metals, its reflectance near 633 nm missed the measured one by 4 percentage points in the median, but by 19 to 28 in copper, TiN and AuAl₂, and in an earlier test by 38 in VN."}, "notes": ["The spectrum is that of independent particles, without local fields or spin–orbit coupling. The free electrons' damping isn't calculated, but taken as 0.1 eV. The transitions between bands are smeared by 0.1 eV, and their lifetimes, which would smooth peaks and dips, are left out.", "A reflectance is a flat surface's at normal incidence, and the colour is that of its mirror reflection in daylight. They and ε are means over polarisations. The film is free-standing and has that mean ε, and the sunlight is AM1.5G. The sphere is far smaller than the wavelength, and a value for a range is a mean over photon energy.", "The lowest plasmon is taken as the first energy at which ε₁ rises through zero with an ε₂ under 2, or under 5 if that zero is sharp. The strongest peak of energy loss can lie far higher. Over 8 eV ε₁ often grazes zero, so the plasmon can be many eV wide, and another zero could have counted. Its energy hasn't been tested against measurement."], "values": {"unscreened_plasma_energy_of_free_electrons_eV": 2.67, "least_unscreened_plasma_energy_over_polarisations_eV": 2.16, "polarisation_of_plasmon_and_onset": "along a", "lowest_plasmon_eV": 10.85, "interband_onset_eV": null, "reflectance_percent": {"450 nm": 57, "550 nm": 59, "633 nm": 54, "650 nm": 54}, "permittivity_at_633_nm": {"ε1": 6.2, "ε2": 25}, "interband_ε2": {"0.5 eV": 40, "0.75 eV": 26, "1 eV": 25, "1.25 eV": 26, "1.5 eV": 23, "2 eV": 25, "3 eV": 16, "5 eV": 4.6}, "colour_CIELAB": {"L*": 81, "a*": -3, "b*": 1, "C*": 3}, "sunlight_absorbed_by_an_opaque_piece_percent": 44, "daylight_through_a_10_nm_film_percent": 17, "width_of_hyperbolic_range_eV": 0.0, "absorption_of_a_small_sphere_in_water_um2_per_um3": {"400 to 700 nm": 13, "700 to 1350 nm": 5.1}, "mean_interband_ε2_from_800_to_2500_nm": 27}, "structure": {"cell": {"a": 4.945, "b": 4.939, "c": 12.252}, "sites": [["Ba", "2a", 0, 0, 0], ["Mg", "2b", 0, 0.5, 0.2519], ["In", "2a", 0, 0, 0.6216], ["In", "2b", 0, 0.5, 0.748], ["Sn", "2a", 0, 0, 0.3879]], "relaxed_in": "r²SCAN", "starting_structure": "a calculated one from the Alexandria database"}, "ground_state": {"method": "r²SCAN", "program": "dft", "energy_above_hull_meV_per_atom": 43, "magnetic_order": "none"}, "notes_on_the_results": {"notes": ["The free electrons' plasma energy is 2.67 eV (3.2 along a, 2.6 along b and 2.2 along c). The plasmon is given for light polarised along a, where the crystal conducts best. That polarisation's ε₁ first rises through zero at 1.11 eV, but with an ε₂ of 19 that is too damped to count as a plasmon. The lowest zero that is sharp, or has little loss, is the plasmon at 10.85 eV.", "For light polarised along a, the ε₂ of the transitions between bands is already over 1 at 0.3 eV, the lowest energy that is looked at, so no onset is given. A clear window, in which it stays under 1 just above the plasmon, is looked for only where the plasmon lies under 5 eV.", "At 633 nm, depending on the polarisation, it reflects 50% along a, 54% along b and 58% along c, a contrast of 8 points.", "The absorption of a small sphere of it in water has no strong, clear peak between 0.5 and 5 eV, but rises to 106 μm² per μm³ by 5 eV. The sphere's plasmon needs ε₁ near −3.5 and a small ε₂.", "From 0.44 eV to 1.11 eV, ε₁ is negative for one polarisation and positive for another, and that is the widest of several such stretches. But to count as hyperbolic it has to be larger in size than ε₂ in both, and no such range is 0.05 eV wide. Within that stretch it comes nearest at 0.60 eV, where ε is −35 + 41i along a, 0.21 + 42i along b and 18 + 21i along c."]}, "run_times": {"this_property": ["r²SCAN single point with independent-particle optics (5 atoms, 392 k-points, 196-point k-mesh for the optics, 78 bands, k·p interpolation between the k-points): 71 s on 4 vCPUs (Intel Xeon)."]}}